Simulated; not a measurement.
{"material": "amorphous Hf₀.₈Mg₀.₂O₁.₁N₀.₄₇ on 4H-SiC", "family": "amorphous insulators on GaN and silicon carbide", "design": {"channel": "4H-SiC", "host": "Hf", "guest": "Mg", "share": 0.2, "nitrogen": 0.3}, "what": "one periodic stack of amorphous Hf₀.₈Mg₀.₂O₁.₁N₀.₄₇ and 4H-SiC(0001), with two interfaces", "formula": "Hf32Mg8C120H24N22O51Si120", "method": "Quenched from the melt with the learned potential PET-MAD, and partly relaxed in r²SCAN with the channel's inner planes held. The barriers use this stack's line-up, HSE06 edges for the channel, and dielectric-dependent PBE0 edges for the vibrating glass. The channel is two mirrored halves, whose backs are capped with hydrogen and face each other across a gap.", "check_against_measurements": {"summary": "Barriers for holes were compared with 18 photoemission values from three groups, mostly of simple oxides on GaN. A change of insulator within one group's values was 0.63 eV off, against 1.03 eV for predicting no change, but among the metal oxides alone it was hardly better than predicting no change. Barriers for electrons failed the same check (1.6 eV off, no better than no change), and oxynitrides, the interface's own dipole and the other properties are unchecked.", "properties": {"barrier for holes": {"bar": "missed, with an error in a change of 0.63 eV, where 0.5 was allowed and predicting no change gives 1.03", "least_change_taken_as_resolved": "0.65 eV"}}, "failed": {"barrier for electrons": "an error in a change of 1.63 eV, against a bar of 0.50 and 1.60 for predicting no change"}}, "known_limit": "Against 12 measured cases on GaN and SiC, ten of this method's conduction edges were within about 0.8 eV, as often high as low. MgO's was about 3 eV too low, and that of an oxide of Al and Ti 1.5 eV too high. So a change in the barrier for electrons between insulators was no better than predicting none.", "caveats": ["By our own rule, a cell is partly crystallised if its cations' strongest Bragg peak is over half a perfect crystal's. Glassy ones have 0.15 to 0.4 of it, and some lie between.", "The hybrid's gaps of these glasses can miss those of real films by about 2 eV either way. Silica's is 9.9 eV against a measured 8.9 (Afanas'ev and Stesmans, 2000), and MgO's barriers on GaN are 2.3 eV for holes and 0.1 for electrons, against a measured 1.2 and 2.8 (Supardan and colleagues, 2019)."], "against_photoemission": "This very pair wasn't compared. In the check's HfO₂ on 4H-SiC, the insulator's conduction edge over the channel's valence edge is 0.23 eV above one group's measured value, and the barrier for holes is 0.57 eV above one group's measured value. Nitrogen moves the valence edge, and this design may miss by another amount.", "quench_ps": 13.8, "partly_crystallised": false, "strongest_bragg_peak_of_the_cations": 0.269, "barriers_ev": {"electrons": 0.156, "holes": 1.191}, "r2scan_gap_at_one_k_point_ev": 2.297, "largest_force_left_ev_angstrom": 0.073, "structure_from_learned_potential": {"lattice_angstrom": [[9.228, 5.328, 0.0], [-9.228, 5.328, 0.0], [0.0, 0.0, 43.693]], "sites_fractional": [["Si", 0.0051, 0.507, 0.6292], ["Si", 0.1668, 0.8366, 0.6271], ["Si", 0.0035, 0.0092, 0.6283], ["Si", 0.1733, 0.3389, 0.6255], ["Si", 0.3377, 0.6728, 0.6274], ["Si", 0.3365, 0.1736, 0.6265], ["Si", 0.5023, 0.5075, 0.6285], ["Si", 0.6715, 0.8382, 0.6267], ["Si", 0.5029, 0.0022, 0.6277], ["Si", 0.67, 0.3396, 0.6277], ["Si", 0.8346, 0.6703, 0.6277], ["Si", 0.8361, 0.173, 0.6284], ["C", 0.1694, 0.6706, 0.6135], ["C", 0.3356, 0.0037, 0.6133], ["C", 0.1694, 0.1695, 0.6121], ["C", 0.3374, 0.5075, 0.6125], ["C", 0.5037, 0.8372, 0.613], ["C", 0.5038, 0.3395, 0.6132], ["C", 0.6699, 0.6711, 0.6129], ["C", 0.8365, 0.0062, 0.6132], ["C", 0.6683, 0.1713, 0.6137], ["C", 0.8375, 0.5042, 0.614], ["C", 0.0007, 0.8389, 0.6138], ["C", 0.003, 0.3396, 0.6136], ["Si", 0.1669, 0.6667, 0.5699], ["Si", 0.3338, 0.0006, 0.5698], ["Si", 0.1668, 0.1665, 0.5693], ["Si", 0.3343, 0.5017, 0.5695], ["Si", 0.5005, 0.8338, 0.5696], ["Si", 0.5007, 0.3344, 0.5698], ["Si", 0.6671, 0.6672, 0.5698], ["Si", 0.834, 0.0012, 0.5698], ["Si", 0.6668, 0.1674, 0.57], ["Si", 0.8341, 0.5005, 0.57], ["Si", 0.9998, 0.8345, 0.57], ["Si", 0.0001, 0.3347, 0.57], ["C", 0.1667, 0.5, 0.5553], ["C", 0.3333, 0.8333, 0.5553], ["C", 0.1667, 1.0, 0.5553], ["C", 0.3333, 0.3333, 0.5553], ["C", 0.5, 0.6667, 0.5553], ["C", 0.5, 0.1667, 0.5553], ["C", 0.6667, 0.5, 0.5553], ["C", 0.8333, 0.8333, 0.5553], ["C", 0.6667, 1.0, 0.5553], ["C", 0.8333, 0.3333, 0.5553], ["C", 0.0, 0.6667, 0.5553], ["C", 0.0, 0.1667, 0.5553], ["Si", 0.1667, 0.5, 0.512], ["Si", 0.3333, 0.8333, 0.512], ["Si", 0.1667, 1.0, 0.512], ["Si", 0.3333, 0.3333, 0.512], ["Si", 0.5, 0.6667, 0.512], ["Si", 0.5, 0.1667, 0.512], ["Si", 0.6667, 0.5, 0.512], ["Si", 0.8333, 0.8333, 0.512], ["Si", 0.6667, 1.0, 0.512], ["Si", 0.8333, 0.3333, 0.512], ["Si", 0.0, 0.6667, 0.512], ["Si", 0.0, 0.1667, 0.512], ["C", 0.1667, 0.6667, 0.4975], ["C", 0.3333, 0.0, 0.4975], ["C", 0.1667, 0.1667, 0.4975], ["C", 0.3333, 0.5, 0.4975], ["C", 0.5, 0.8333, 0.4975], ["C", 0.5, 0.3333, 0.4975], ["C", 0.6667, 0.6667, 0.4975], ["C", 0.8333, 0.0, 0.4975], ["C", 0.6667, 0.1667, 0.4975], ["C", 0.8333, 0.5, 0.4975], ["C", 0.0, 0.8333, 0.4975], ["C", 0.0, 0.3333, 0.4975], ["Si", 0.1667, 0.6667, 0.4543], ["Si", 0.3333, 0.0, 0.4543], ["Si", 0.1667, 0.1667, 0.4543], ["Si", 0.3333, 0.5, 0.4543], ["Si", 0.5, 0.8333, 0.4543], ["Si", 0.5, 0.3333, 0.4543], ["Si", 0.6667, 0.6667, 0.4543], ["Si", 0.8333, 0.0, 0.4543], ["Si", 0.6667, 0.1667, 0.4543], ["Si", 0.8333, 0.5, 0.4543], ["Si", 0.0, 0.8333, 0.4543], ["Si", 0.0, 0.3333, 0.4543], ["C", 1.0, 0.5, 0.44], ["C", 0.1667, 0.8333, 0.44], ["C", 0.0, 0.0, 0.44], ["C", 0.1667, 0.3333, 0.44], ["C", 0.3333, 0.6667, 0.44], ["C", 0.3333, 0.1667, 0.44], ["C", 0.5, 0.5, 0.44], ["C", 0.6667, 0.8333, 0.44], ["C", 0.5, 1.0, 0.44], ["C", 0.6667, 0.3333, 0.44], ["C", 0.8333, 0.6667, 0.44], ["C", 0.8333, 0.1667, 0.44], ["Si", 1.0, 0.5, 0.3967], ["Si", 0.1667, 0.8333, 0.3967], ["Si", 0.0, 0.0, 0.3967], ["Si", 0.1667, 0.3333, 0.3967], ["Si", 0.3333, 0.6667, 0.3967], ["Si", 0.3333, 0.1667, 0.3967], ["Si", 0.5, 0.5, 0.3967], ["Si", 0.6667, 0.8333, 0.3967], ["Si", 0.5, 1.0, 0.3967], ["Si", 0.6667, 0.3333, 0.3967], ["Si", 0.8333, 0.6667, 0.3967], ["Si", 0.8333, 0.1667, 0.3967], ["C", 0.1667, 0.6667, 0.3823], ["C", 0.3333, 0.0, 0.3823], ["C", 0.1667, 0.1667, 0.3823], ["C", 0.3333, 0.5, 0.3823], ["C", 0.5, 0.8333, 0.3823], ["C", 0.5, 0.3333, 0.3823], ["C", 0.6667, 0.6667, 0.3823], ["C", 0.8333, 0.0, 0.3823], ["C", 0.6667, 0.1667, 0.3823], ["C", 0.8333, 0.5, 0.3823], ["C", 0.0, 0.8333, 0.3823], ["C", 0.0, 0.3333, 0.3823], ["H", 0.1667, 0.6667, 0.3578], ["H", 0.3333, 0.0, 0.3578], ["H", 0.1667, 0.1667, 0.3578], ["H", 0.3333, 0.5, 0.3578], ["H", 0.5, 0.8333, 0.3578], ["H", 0.5, 0.3333, 0.3578], ["H", 0.6667, 0.6667, 0.3578], ["H", 0.8333, 0.0, 0.3578], ["H", 0.6667, 0.1667, 0.3578], ["H", 0.8333, 0.5, 0.3578], ["H", 0.0, 0.8333, 0.3578], ["H", 0.0, 0.3333, 0.3578], ["Si", 0.997, 0.4975, 0.0011], ["Si", 0.1621, 0.8325, 0.9984], ["Si", 0.9919, 0.9947, 0.9997], ["Si", 0.1662, 0.3313, 0.9996], ["Si", 0.3313, 0.6664, 0.9979], ["Si", 0.3299, 0.1654, 0.9983], ["Si", 0.4994, 0.5038, 0.9974], ["Si", 0.6618, 0.8342, 0.0024], ["Si", 0.498, 0.0003, 0.9978], ["Si", 0.6618, 0.3309, 0.0015], ["Si", 0.8331, 0.6599, 0.0019], ["Si", 0.8313, 0.1674, 0.0033], ["C", 0.1653, 0.6667, 0.0131], ["C", 0.3315, 0.9991, 0.013], ["C", 0.1621, 0.1623, 0.0136], ["C", 0.332, 0.5011, 0.0132], ["C", 0.4948, 0.8328, 0.0139], ["C", 0.4954, 0.3344, 0.0136], ["C", 0.6673, 0.6674, 0.0137], ["C", 0.83, 0.999, 0.0154], ["C", 0.662, 0.1638, 0.015], ["C", 0.8307, 0.4955, 0.0156], ["C", 0.9972, 0.8308, 0.0145], ["C", 0.0007, 0.3333, 0.015], ["Si", 0.1671, 0.6671, 0.0571], ["Si", 0.3333, 0.0, 0.0568], ["Si", 0.1662, 0.1658, 0.0571], ["Si", 0.3333, 0.5004, 0.0569], ["Si", 0.4983, 0.8332, 0.0575], ["Si", 0.4984, 0.3335, 0.0571], ["Si", 0.6665, 0.6664, 0.0575], ["Si", 0.8331, 0.9997, 0.0583], ["Si", 0.6649, 0.1656, 0.058], ["Si", 0.833, 0.4993, 0.0584], ["Si", 0.0001, 0.8333, 0.0577], ["Si", 0.0008, 0.3338, 0.058], ["C", 0.1667, 0.5, 0.0719], ["C", 0.3333, 0.8333, 0.0719], ["C", 0.1667, 1.0, 0.0719], ["C", 0.3333, 0.3333, 0.0719], ["C", 0.5, 0.6667, 0.0719], ["C", 0.5, 0.1667, 0.0719], ["C", 0.6667, 0.5, 0.0719], ["C", 0.8333, 0.8333, 0.0719], ["C", 0.6667, 1.0, 0.0719], ["C", 0.8333, 0.3333, 0.0719], ["C", 0.0, 0.6667, 0.0719], ["C", 0.0, 0.1667, 0.0719], ["Si", 0.1667, 0.5, 0.1153], ["Si", 0.3333, 0.8333, 0.1153], ["Si", 0.1667, 1.0, 0.1153], ["Si", 0.3333, 0.3333, 0.1153], ["Si", 0.5, 0.6667, 0.1153], ["Si", 0.5, 0.1667, 0.1153], ["Si", 0.6667, 0.5, 0.1153], ["Si", 0.8333, 0.8333, 0.1153], ["Si", 0.6667, 1.0, 0.1153], ["Si", 0.8333, 0.3333, 0.1153], ["Si", 0.0, 0.6667, 0.1153], ["Si", 0.0, 0.1667, 0.1153], ["C", 0.1667, 0.6667, 0.1297], ["C", 0.3333, 0.0, 0.1297], ["C", 0.1667, 0.1667, 0.1297], ["C", 0.3333, 0.5, 0.1297], ["C", 0.5, 0.8333, 0.1297], ["C", 0.5, 0.3333, 0.1297], ["C", 0.6667, 0.6667, 0.1297], ["C", 0.8333, 0.0, 0.1297], ["C", 0.6667, 0.1667, 0.1297], ["C", 0.8333, 0.5, 0.1297], ["C", 0.0, 0.8333, 0.1297], ["C", 0.0, 0.3333, 0.1297], ["Si", 0.1667, 0.6667, 0.1729], ["Si", 0.3333, 0.0, 0.1729], ["Si", 0.1667, 0.1667, 0.1729], ["Si", 0.3333, 0.5, 0.1729], ["Si", 0.5, 0.8333, 0.1729], ["Si", 0.5, 0.3333, 0.1729], ["Si", 0.6667, 0.6667, 0.1729], ["Si", 0.8333, 0.0, 0.1729], ["Si", 0.6667, 0.1667, 0.1729], ["Si", 0.8333, 0.5, 0.1729], ["Si", 0.0, 0.8333, 0.1729], ["Si", 0.0, 0.3333, 0.1729], ["C", 1.0, 0.5, 0.1872], ["C", 0.1667, 0.8333, 0.1872], ["C", 0.0, 0.0, 0.1872], ["C", 0.1667, 0.3333, 0.1872], ["C", 0.3333, 0.6667, 0.1872], ["C", 0.3333, 0.1667, 0.1872], ["C", 0.5, 0.5, 0.1872], ["C", 0.6667, 0.8333, 0.1872], ["C", 0.5, 1.0, 0.1872], ["C", 0.6667, 0.3333, 0.1872], ["C", 0.8333, 0.6667, 0.1872], ["C", 0.8333, 0.1667, 0.1872], ["Si", 1.0, 0.5, 0.2305], ["Si", 0.1667, 0.8333, 0.2305], ["Si", 0.0, 0.0, 0.2305], ["Si", 0.1667, 0.3333, 0.2305], ["Si", 0.3333, 0.6667, 0.2305], ["Si", 0.3333, 0.1667, 0.2305], ["Si", 0.5, 0.5, 0.2305], ["Si", 0.6667, 0.8333, 0.2305], ["Si", 0.5, 1.0, 0.2305], ["Si", 0.6667, 0.3333, 0.2305], ["Si", 0.8333, 0.6667, 0.2305], ["Si", 0.8333, 0.1667, 0.2305], ["C", 0.1667, 0.6667, 0.2449], ["C", 0.3333, 0.0, 0.2449], ["C", 0.1667, 0.1667, 0.2449], ["C", 0.3333, 0.5, 0.2449], ["C", 0.5, 0.8333, 0.2449], ["C", 0.5, 0.3333, 0.2449], ["C", 0.6667, 0.6667, 0.2449], ["C", 0.8333, 0.0, 0.2449], ["C", 0.6667, 0.1667, 0.2449], ["C", 0.8333, 0.5, 0.2449], ["C", 0.0, 0.8333, 0.2449], ["C", 0.0, 0.3333, 0.2449], ["H", 0.1667, 0.6667, 0.2694], ["H", 0.3333, 0.0, 0.2694], ["H", 0.1667, 0.1667, 0.2694], ["H", 0.3333, 0.5, 0.2694], ["H", 0.5, 0.8333, 0.2694], ["H", 0.5, 0.3333, 0.2694], ["H", 0.6667, 0.6667, 0.2694], ["H", 0.8333, 0.0, 0.2694], ["H", 0.6667, 0.1667, 0.2694], ["H", 0.8333, 0.5, 0.2694], ["H", 0.0, 0.8333, 0.2694], ["H", 0.0, 0.3333, 0.2694], ["Mg", 0.9993, 0.3095, 0.9417], ["Mg", 0.9855, 0.8894, 0.8096], ["O", 0.6751, 0.3485, 0.6668], ["O", 0.1682, 0.8375, 0.6646], ["Hf", 0.8144, 0.2838, 0.8807], ["O", 0.5016, 0.5094, 0.665], ["O", 0.1442, 0.4193, 0.7133], ["O", 0.1382, 0.9888, 0.7755], ["Hf", 0.3159, 0.8417, 0.933], ["Hf", 0.5326, 0.8179, 0.6974], ["Hf", 0.1905, 0.8308, 0.8615], ["O", 0.1213, 0.2107, 0.8202], ["Mg", 0.9176, 0.3876, 0.7603], ["Hf", 0.4987, 0.5413, 0.8195], ["Hf", 0.7692, 0.011, 0.7537], ["N", 0.966, 0.9701, 0.9601], ["N", 0.479, 0.1703, 0.7211], ["O", 0.9229, 0.7735, 0.9077], ["Mg", 0.8493, 0.8443, 0.6887], ["O", 0.9745, 0.7279, 0.8475], ["O", 0.9303, 0.765, 0.7214], ["O", 0.6575, 0.8424, 0.9637], ["N", 0.3306, 0.5577, 0.7978], ["N", 0.7188, 0.3362, 0.8445], ["Hf", 0.0942, 0.7953, 0.7538], ["O", 0.1285, 0.1345, 0.8971], ["N", 0.6954, 0.8587, 0.9056], ["N", 0.416, 0.337, 0.8394], ["O", 0.3958, 0.7571, 0.8993], ["N", 0.5047, 0.0028, 0.9568], ["O", 0.6581, 0.3255, 0.9645], ["O", 0.7256, 0.0826, 0.8465], ["Hf", 0.5292, 0.2026, 0.9322], ["O", 0.6963, 0.8107, 0.7242], ["O", 0.8178, 0.1827, 0.783], ["O", 0.2639, 0.8154, 0.7822], ["N", 0.8389, 0.1816, 0.6678], ["N", 0.5021, 0.5272, 0.9587], ["O", 0.987, 0.4874, 0.9636], ["Hf", 0.7552, 0.6936, 0.7531], ["O", 0.9418, 0.0967, 0.7277], ["Mg", 0.731, 0.9337, 0.8172], ["Hf", 0.5514, 0.3392, 0.7543], ["Hf", 0.1809, 0.5378, 0.8847], ["N", 0.278, 0.8512, 0.7218], ["N", 0.5638, 0.9458, 0.7884], ["O", 0.1272, 0.6897, 0.9013], ["Hf", 0.3336, 0.0031, 0.6875], ["N", 0.5026, 0.9955, 0.6678], ["O", 0.3449, 0.6856, 0.6659], ["Mg", 0.3281, 0.3411, 0.9365], ["Hf", 0.8038, 0.7935, 0.9415], ["O", 0.0271, 0.591, 0.7314], ["N", 0.6092, 0.0013, 0.7252], ["Hf", 0.9331, 0.5732, 0.9277], ["O", 0.7005, 0.5917, 0.8411], ["O", 0.4071, 0.9155, 0.8463], ["O", 0.205, 0.0066, 0.8374], ["Hf", 0.2836, 0.4627, 0.7514], ["Mg", 0.9867, 0.1376, 0.8659], ["Hf", 0.6751, 0.1765, 0.6948], ["Hf", 0.1507, 0.0071, 0.9344], ["O", 0.999, 0.4318, 0.909], ["O", 0.0348, 0.3506, 0.8586], ["N", 0.2775, 0.9767, 0.8999], ["O", 0.6154, 0.1, 0.9016], ["N", 0.3493, 0.3199, 0.763], ["O", 0.8363, 0.6697, 0.6655], ["Hf", 0.4867, 0.6438, 0.9252], ["O", 0.3806, 0.6559, 0.7256], ["O", 0.4628, 0.1457, 0.7875], ["N", 0.1544, 0.8332, 0.9587], ["N", 0.3258, 0.1614, 0.9583], ["N", 0.5589, 0.7533, 0.8402], ["O", 0.1813, 0.3304, 0.6619], ["Hf", 0.6092, 0.4173, 0.8736], ["O", 0.8336, 0.1691, 0.9657], ["O", 0.8364, 0.6438, 0.9633], ["O", 0.9995, 0.0225, 0.6665], ["O", 0.2116, 0.6477, 0.8452], ["Hf", 0.8493, 0.5426, 0.7007], ["N", 0.4458, 0.2876, 0.9024], ["Hf", 0.2932, 0.1632, 0.8717], ["O", 0.3081, 0.477, 0.9058], ["Hf", 0.0188, 0.2154, 0.6901], ["O", 0.0894, 0.3629, 0.7694], ["N", 0.7509, 0.4096, 0.9064], ["O", 0.3398, 0.683, 0.9592], ["Hf", 0.2706, 0.173, 0.7984], ["O", 0.7251, 0.3706, 0.7824], ["Hf", 0.6583, 0.1773, 0.8087], ["Hf", 0.7941, 0.7625, 0.8708], ["O", 0.8811, 0.1586, 0.9065], ["O", 0.1649, 0.3271, 0.9622], ["Hf", 0.1895, 0.622, 0.7007], ["O", 0.8878, 0.9412, 0.8451], ["N", 0.6646, 0.5044, 0.7236], ["O", 0.8055, 0.8805, 0.782], ["O", 0.6056, 0.5479, 0.7825], ["Hf", 0.8464, 0.5414, 0.815], ["Hf", 0.4405, 0.9862, 0.7538], ["Hf", 0.1212, 0.4058, 0.8136], ["O", 0.3431, 0.1782, 0.6645], ["Hf", 0.5649, 0.9006, 0.8705], ["O", 0.6238, 0.5978, 0.8971], ["Hf", 0.7075, 0.0263, 0.9339], ["Hf", 0.3882, 0.7744, 0.8103], ["N", 0.916, 0.6981, 0.7824], ["Mg", 0.5042, 0.3579, 0.6867], ["O", 0.9903, 0.4848, 0.8052], ["O", 0.6768, 0.8376, 0.6646], ["O", 0.8111, 0.3429, 0.7205], ["O", 0.0143, 0.5273, 0.668]]}, "structure_after_r2scan": {"lattice_angstrom": [[9.228, 5.328, 0.0], [-9.228, 5.328, 0.0], [0.0, 0.0, 43.693]], "sites_fractional": [["Si", 0.0049, 0.5044, 0.6287], ["Si", 0.1655, 0.8347, 0.6266], ["Si", 0.0024, 0.0053, 0.6277], ["Si", 0.172, 0.3365, 0.6256], ["Si", 0.3364, 0.6698, 0.6271], ["Si", 0.3361, 0.1711, 0.6267], ["Si", 0.5014, 0.5048, 0.6284], ["Si", 0.6706, 0.835, 0.6264], ["Si", 0.5019, 0.9991, 0.6276], ["Si", 0.6697, 0.3368, 0.6276], ["Si", 0.8338, 0.6669, 0.6275], ["Si", 0.8357, 0.17, 0.6281], ["C", 0.1689, 0.669, 0.6133], ["C", 0.3351, 0.0019, 0.6131], ["C", 0.169, 0.1676, 0.6123], ["C", 0.3363, 0.5046, 0.6125], ["C", 0.503, 0.8344, 0.6129], ["C", 0.5034, 0.3372, 0.6133], ["C", 0.6692, 0.6684, 0.6128], ["C", 0.8356, 0.0034, 0.613], ["C", 0.6678, 0.1689, 0.6136], ["C", 0.837, 0.5017, 0.6138], ["C", 0.9994, 0.8359, 0.6134], ["C", 0.0026, 0.3373, 0.6133], ["Si", 0.1668, 0.6664, 0.5698], ["Si", 0.3338, 0.0004, 0.5698], ["Si", 0.1668, 0.1661, 0.5694], ["Si", 0.3341, 0.5012, 0.5696], ["Si", 0.5004, 0.8333, 0.5696], ["Si", 0.5007, 0.3341, 0.5699], ["Si", 0.667, 0.6667, 0.5698], ["Si", 0.8338, 0.0006, 0.5698], ["Si", 0.6667, 0.167, 0.57], ["Si", 0.834, 0.5, 0.57], ["Si", 0.9995, 0.834, 0.5699], ["Si", 0.0001, 0.3343, 0.57], ["C", 0.1667, 0.5, 0.5553], ["C", 0.3333, 0.8333, 0.5553], ["C", 0.1667, 1.0, 0.5553], ["C", 0.3333, 0.3333, 0.5553], ["C", 0.5, 0.6667, 0.5553], ["C", 0.5, 0.1667, 0.5553], ["C", 0.6667, 0.5, 0.5553], ["C", 0.8333, 0.8333, 0.5553], ["C", 0.6667, 1.0, 0.5553], ["C", 0.8333, 0.3333, 0.5553], ["C", 0.0, 0.6667, 0.5553], ["C", 0.0, 0.1667, 0.5553], ["Si", 0.1667, 0.5, 0.512], ["Si", 0.3333, 0.8333, 0.512], ["Si", 0.1667, 1.0, 0.512], ["Si", 0.3333, 0.3333, 0.512], ["Si", 0.5, 0.6667, 0.512], ["Si", 0.5, 0.1667, 0.512], ["Si", 0.6667, 0.5, 0.512], ["Si", 0.8333, 0.8333, 0.512], ["Si", 0.6667, 1.0, 0.512], ["Si", 0.8333, 0.3333, 0.512], ["Si", 0.0, 0.6667, 0.512], ["Si", 0.0, 0.1667, 0.512], ["C", 0.1667, 0.6667, 0.4975], ["C", 0.3333, 0.0, 0.4975], ["C", 0.1667, 0.1667, 0.4975], ["C", 0.3333, 0.5, 0.4975], ["C", 0.5, 0.8333, 0.4975], ["C", 0.5, 0.3333, 0.4975], ["C", 0.6667, 0.6667, 0.4975], ["C", 0.8333, 0.0, 0.4975], ["C", 0.6667, 0.1667, 0.4975], ["C", 0.8333, 0.5, 0.4975], ["C", 0.0, 0.8333, 0.4975], ["C", 0.0, 0.3333, 0.4975], ["Si", 0.1667, 0.6667, 0.4543], ["Si", 0.3333, 0.0, 0.4543], ["Si", 0.1667, 0.1667, 0.4543], ["Si", 0.3333, 0.5, 0.4543], ["Si", 0.5, 0.8333, 0.4543], ["Si", 0.5, 0.3333, 0.4543], ["Si", 0.6667, 0.6667, 0.4543], ["Si", 0.8333, 0.0, 0.4543], ["Si", 0.6667, 0.1667, 0.4543], ["Si", 0.8333, 0.5, 0.4543], ["Si", 0.0, 0.8333, 0.4543], ["Si", 0.0, 0.3333, 0.4543], ["C", 1.0, 0.5, 0.44], ["C", 0.1667, 0.8333, 0.44], ["C", 0.0, 0.0, 0.44], ["C", 0.1667, 0.3333, 0.44], ["C", 0.3333, 0.6667, 0.44], ["C", 0.3333, 0.1667, 0.44], ["C", 0.5, 0.5, 0.44], ["C", 0.6667, 0.8333, 0.44], ["C", 0.5, 1.0, 0.44], ["C", 0.6667, 0.3333, 0.44], ["C", 0.8333, 0.6667, 0.44], ["C", 0.8333, 0.1667, 0.44], ["Si", 1.0, 0.5, 0.3967], ["Si", 0.1667, 0.8333, 0.3967], ["Si", 0.0, 0.0, 0.3967], ["Si", 0.1667, 0.3333, 0.3967], ["Si", 0.3333, 0.6667, 0.3967], ["Si", 0.3333, 0.1667, 0.3967], ["Si", 0.5, 0.5, 0.3967], ["Si", 0.6667, 0.8333, 0.3967], ["Si", 0.5, 1.0, 0.3967], ["Si", 0.6667, 0.3333, 0.3967], ["Si", 0.8333, 0.6667, 0.3967], ["Si", 0.8333, 0.1667, 0.3967], ["C", 0.1667, 0.6667, 0.3823], ["C", 0.3333, 0.0, 0.3823], ["C", 0.1667, 0.1667, 0.3823], ["C", 0.3333, 0.5, 0.3823], ["C", 0.5, 0.8333, 0.3823], ["C", 0.5, 0.3333, 0.3823], ["C", 0.6667, 0.6667, 0.3823], ["C", 0.8333, 0.0, 0.3823], ["C", 0.6667, 0.1667, 0.3823], ["C", 0.8333, 0.5, 0.3823], ["C", 0.0, 0.8333, 0.3823], ["C", 0.0, 0.3333, 0.3823], ["H", 0.1667, 0.6667, 0.3578], ["H", 0.3333, 0.0, 0.3578], ["H", 0.1667, 0.1667, 0.3578], ["H", 0.3333, 0.5, 0.3578], ["H", 0.5, 0.8333, 0.3578], ["H", 0.5, 0.3333, 0.3578], ["H", 0.6667, 0.6667, 0.3578], ["H", 0.8333, 0.0, 0.3578], ["H", 0.6667, 0.1667, 0.3578], ["H", 0.8333, 0.5, 0.3578], ["H", 0.0, 0.8333, 0.3578], ["H", 0.0, 0.3333, 0.3578], ["Si", 0.9967, 0.4954, 0.0006], ["Si", 0.1623, 0.8312, 0.9986], ["Si", 0.9917, 0.9922, 0.9995], ["Si", 0.1655, 0.3285, 0.9995], ["Si", 0.3305, 0.664, 0.9979], ["Si", 0.3311, 0.1637, 0.9983], ["Si", 0.4997, 0.5022, 0.9969], ["Si", 0.662, 0.8331, 0.0026], ["Si", 0.4973, 0.9979, 0.9978], ["Si", 0.6621, 0.3293, 0.0013], ["Si", 0.8337, 0.6574, 0.0023], ["Si", 0.8306, 0.1654, 0.0029], ["C", 0.1646, 0.6645, 0.013], ["C", 0.3317, 0.9977, 0.0132], ["C", 0.1625, 0.1605, 0.0134], ["C", 0.3317, 0.4986, 0.0129], ["C", 0.4946, 0.8306, 0.014], ["C", 0.4962, 0.3334, 0.0135], ["C", 0.6675, 0.666, 0.0136], ["C", 0.8303, 0.998, 0.0154], ["C", 0.6622, 0.1626, 0.0148], ["C", 0.8309, 0.4932, 0.0157], ["C", 0.9971, 0.8291, 0.0147], ["C", 0.0002, 0.3313, 0.0147], ["Si", 0.1667, 0.6665, 0.0569], ["Si", 0.3334, 0.9997, 0.0568], ["Si", 0.166, 0.1652, 0.057], ["Si", 0.3331, 0.4998, 0.0567], ["Si", 0.4982, 0.833, 0.0574], ["Si", 0.4985, 0.3334, 0.0569], ["Si", 0.6665, 0.6661, 0.0575], ["Si", 0.8334, 0.9997, 0.0582], ["Si", 0.6648, 0.1653, 0.0578], ["Si", 0.833, 0.4987, 0.0583], ["Si", 0.0001, 0.8331, 0.0577], ["Si", 0.0006, 0.3334, 0.0578], ["C", 0.1667, 0.5, 0.0719], ["C", 0.3333, 0.8333, 0.0719], ["C", 0.1667, 1.0, 0.0719], ["C", 0.3333, 0.3333, 0.0719], ["C", 0.5, 0.6667, 0.0719], ["C", 0.5, 0.1667, 0.0719], ["C", 0.6667, 0.5, 0.0719], ["C", 0.8333, 0.8333, 0.0719], ["C", 0.6667, 1.0, 0.0719], ["C", 0.8333, 0.3333, 0.0719], ["C", 0.0, 0.6667, 0.0719], ["C", 0.0, 0.1667, 0.0719], ["Si", 0.1667, 0.5, 0.1153], ["Si", 0.3333, 0.8333, 0.1153], ["Si", 0.1667, 1.0, 0.1153], ["Si", 0.3333, 0.3333, 0.1153], ["Si", 0.5, 0.6667, 0.1153], ["Si", 0.5, 0.1667, 0.1153], ["Si", 0.6667, 0.5, 0.1153], ["Si", 0.8333, 0.8333, 0.1153], ["Si", 0.6667, 1.0, 0.1153], ["Si", 0.8333, 0.3333, 0.1153], ["Si", 0.0, 0.6667, 0.1153], ["Si", 0.0, 0.1667, 0.1153], ["C", 0.1667, 0.6667, 0.1297], ["C", 0.3333, 0.0, 0.1297], ["C", 0.1667, 0.1667, 0.1297], ["C", 0.3333, 0.5, 0.1297], ["C", 0.5, 0.8333, 0.1297], ["C", 0.5, 0.3333, 0.1297], ["C", 0.6667, 0.6667, 0.1297], ["C", 0.8333, 0.0, 0.1297], ["C", 0.6667, 0.1667, 0.1297], ["C", 0.8333, 0.5, 0.1297], ["C", 0.0, 0.8333, 0.1297], ["C", 0.0, 0.3333, 0.1297], ["Si", 0.1667, 0.6667, 0.1729], ["Si", 0.3333, 0.0, 0.1729], ["Si", 0.1667, 0.1667, 0.1729], ["Si", 0.3333, 0.5, 0.1729], ["Si", 0.5, 0.8333, 0.1729], ["Si", 0.5, 0.3333, 0.1729], ["Si", 0.6667, 0.6667, 0.1729], ["Si", 0.8333, 0.0, 0.1729], ["Si", 0.6667, 0.1667, 0.1729], ["Si", 0.8333, 0.5, 0.1729], ["Si", 0.0, 0.8333, 0.1729], ["Si", 0.0, 0.3333, 0.1729], ["C", 1.0, 0.5, 0.1872], ["C", 0.1667, 0.8333, 0.1872], ["C", 0.0, 0.0, 0.1872], ["C", 0.1667, 0.3333, 0.1872], ["C", 0.3333, 0.6667, 0.1872], ["C", 0.3333, 0.1667, 0.1872], ["C", 0.5, 0.5, 0.1872], ["C", 0.6667, 0.8333, 0.1872], ["C", 0.5, 1.0, 0.1872], ["C", 0.6667, 0.3333, 0.1872], ["C", 0.8333, 0.6667, 0.1872], ["C", 0.8333, 0.1667, 0.1872], ["Si", 1.0, 0.5, 0.2305], ["Si", 0.1667, 0.8333, 0.2305], ["Si", 0.0, 0.0, 0.2305], ["Si", 0.1667, 0.3333, 0.2305], ["Si", 0.3333, 0.6667, 0.2305], ["Si", 0.3333, 0.1667, 0.2305], ["Si", 0.5, 0.5, 0.2305], ["Si", 0.6667, 0.8333, 0.2305], ["Si", 0.5, 1.0, 0.2305], ["Si", 0.6667, 0.3333, 0.2305], ["Si", 0.8333, 0.6667, 0.2305], ["Si", 0.8333, 0.1667, 0.2305], ["C", 0.1667, 0.6667, 0.2449], ["C", 0.3333, 0.0, 0.2449], ["C", 0.1667, 0.1667, 0.2449], ["C", 0.3333, 0.5, 0.2449], ["C", 0.5, 0.8333, 0.2449], ["C", 0.5, 0.3333, 0.2449], ["C", 0.6667, 0.6667, 0.2449], ["C", 0.8333, 0.0, 0.2449], ["C", 0.6667, 0.1667, 0.2449], ["C", 0.8333, 0.5, 0.2449], ["C", 0.0, 0.8333, 0.2449], ["C", 0.0, 0.3333, 0.2449], ["H", 0.1667, 0.6667, 0.2694], ["H", 0.3333, 0.0, 0.2694], ["H", 0.1667, 0.1667, 0.2694], ["H", 0.3333, 0.5, 0.2694], ["H", 0.5, 0.8333, 0.2694], ["H", 0.5, 0.3333, 0.2694], ["H", 0.6667, 0.6667, 0.2694], ["H", 0.8333, 0.0, 0.2694], ["H", 0.6667, 0.1667, 0.2694], ["H", 0.8333, 0.5, 0.2694], ["H", 0.0, 0.8333, 0.2694], ["H", 0.0, 0.3333, 0.2694], ["Mg", 0.9967, 0.2971, 0.9408], ["Mg", 0.9886, 0.8684, 0.8114], ["O", 0.6753, 0.3428, 0.6666], ["O", 0.164, 0.8371, 0.6639], ["Hf", 0.8054, 0.2666, 0.8799], ["O", 0.5007, 0.5062, 0.6649], ["O", 0.1353, 0.402, 0.7151], ["O", 0.1358, 0.9736, 0.7755], ["Hf", 0.311, 0.835, 0.9333], ["Hf", 0.529, 0.8054, 0.697], ["Hf", 0.1907, 0.818, 0.8616], ["O", 0.1322, 0.2019, 0.825], ["Mg", 0.9211, 0.3707, 0.7601], ["Hf", 0.5028, 0.531, 0.8188], ["Hf", 0.7649, 0.9955, 0.7533], ["N", 0.9654, 0.9634, 0.9597], ["N", 0.4788, 0.1571, 0.721], ["O", 0.8874, 0.738, 0.9064], ["Mg", 0.847, 0.8355, 0.6887], ["O", 0.9882, 0.7086, 0.8437], ["O", 0.9288, 0.7539, 0.721], ["O", 0.66, 0.8408, 0.9643], ["N", 0.3348, 0.5461, 0.7972], ["N", 0.7202, 0.3258, 0.8434], ["Hf", 0.0911, 0.7803, 0.7534], ["O", 0.1209, 0.1238, 0.8973], ["N", 0.6806, 0.8398, 0.9059], ["N", 0.4206, 0.3245, 0.8375], ["O", 0.3835, 0.744, 0.8986], ["N", 0.5023, 0.9985, 0.9568], ["O", 0.6589, 0.3249, 0.9643], ["O", 0.7225, 0.0704, 0.8464], ["Hf", 0.5308, 0.1995, 0.9317], ["O", 0.6922, 0.7969, 0.7235], ["O", 0.8165, 0.1675, 0.7825], ["O", 0.2615, 0.7986, 0.7814], ["N", 0.8381, 0.1758, 0.6674], ["N", 0.5059, 0.5257, 0.9577], ["O", 0.9853, 0.4828, 0.9631], ["Hf", 0.7547, 0.6828, 0.7527], ["O", 0.9365, 0.0827, 0.7269], ["Mg", 0.732, 0.9237, 0.8171], ["Hf", 0.5539, 0.3279, 0.7538], ["Hf", 0.1685, 0.5232, 0.8853], ["N", 0.2787, 0.8384, 0.721], ["N", 0.5623, 0.9318, 0.7877], ["O", 0.1134, 0.6728, 0.9016], ["Hf", 0.3305, 0.9951, 0.6871], ["N", 0.4998, 0.9895, 0.6674], ["O", 0.3409, 0.6788, 0.6656], ["Mg", 0.3285, 0.3353, 0.9363], ["Hf", 0.8, 0.7835, 0.9426], ["O", 0.0265, 0.5792, 0.7308], ["N", 0.6074, 0.989, 0.7245], ["Hf", 0.9154, 0.5539, 0.9271], ["O", 0.7034, 0.5808, 0.8405], ["O", 0.4013, 0.8986, 0.845], ["O", 0.2035, 0.9901, 0.837], ["Hf", 0.2829, 0.446, 0.7519], ["Mg", 0.98, 0.1229, 0.8657], ["Hf", 0.6735, 0.1671, 0.6947], ["Hf", 0.154, 0.0088, 0.9345], ["O", 0.9818, 0.4141, 0.9087], ["O", 0.0248, 0.3359, 0.8588], ["N", 0.2678, 0.9621, 0.8998], ["O", 0.6078, 0.0847, 0.9013], ["N", 0.347, 0.3015, 0.7616], ["O", 0.8352, 0.6635, 0.6652], ["Hf", 0.4779, 0.633, 0.9237], ["O", 0.3778, 0.638, 0.7247], ["O", 0.46, 0.1329, 0.7874], ["N", 0.1562, 0.8349, 0.9591], ["N", 0.3296, 0.1613, 0.9583], ["N", 0.565, 0.7456, 0.8412], ["O", 0.1763, 0.3295, 0.6622], ["Hf", 0.5991, 0.4005, 0.8721], ["O", 0.831, 0.1633, 0.9652], ["O", 0.8353, 0.6376, 0.964], ["O", 0.9978, 0.0159, 0.666], ["O", 0.2133, 0.6235, 0.8447], ["Hf", 0.8492, 0.5333, 0.7], ["N", 0.434, 0.2664, 0.9006], ["Hf", 0.2795, 0.1537, 0.8694], ["O", 0.2923, 0.4622, 0.9068], ["Hf", 0.0145, 0.2032, 0.6896], ["O", 0.0933, 0.3401, 0.7716], ["N", 0.7337, 0.3871, 0.906], ["O", 0.337, 0.6787, 0.9594], ["Hf", 0.2707, 0.159, 0.7973], ["O", 0.7246, 0.3556, 0.7816], ["Hf", 0.6578, 0.1672, 0.8079], ["Hf", 0.7602, 0.7478, 0.8709], ["O", 0.873, 0.1405, 0.9061], ["O", 0.1633, 0.3206, 0.9621], ["Hf", 0.1874, 0.6043, 0.701], ["O", 0.8853, 0.9238, 0.8453], ["N", 0.6641, 0.4927, 0.7228], ["O", 0.8015, 0.865, 0.7817], ["O", 0.6013, 0.5342, 0.781], ["Hf", 0.8536, 0.5305, 0.8152], ["Hf", 0.4389, 0.9733, 0.7527], ["Hf", 0.1255, 0.3982, 0.8152], ["O", 0.3444, 0.1746, 0.6647], ["Hf", 0.5565, 0.892, 0.8704], ["O", 0.5853, 0.5693, 0.8926], ["Hf", 0.7031, 0.0163, 0.9343], ["Hf", 0.3869, 0.761, 0.809], ["N", 0.9129, 0.6817, 0.7814], ["Mg", 0.5057, 0.3555, 0.6866], ["O", 0.9927, 0.4698, 0.8034], ["O", 0.6754, 0.8328, 0.6644], ["O", 0.8107, 0.3318, 0.7204], ["O", 0.0142, 0.521, 0.6675]]}, "definitions": "The barrier for holes is the channel's valence edge less the insulator's, and that for electrons is the insulator's conduction edge less the channel's. By our own rule, the glass's valence edge passes over one filled level for every 20 anions, which in oxides usually puts it 0.2 to 0.7 eV under the highest, and with nitrogen can put it further. Its conduction edge passes over up to as many empty levels that are spread over fewer than ten atoms.", "run_times": ["r²SCAN and HSE06 on the channel's crystal (8 atoms): 8 s on 16 vCPUs (Intel Xeon).", "melt, quench and vibrations of the glass with PET-MAD, 6 runs (103 atoms): 2,665 to 5,043 s each on 4 vCPUs (AMD EPYC).", "r²SCAN relaxation of the glass in the DFT code, 6 runs (103 atoms): 160 to 564 s each on 16 vCPUs (AMD EPYC, Intel Xeon).", "levels of the glass in the DFT code, once with HSE06 and twice with dielectric-dependent PBE0, 6 runs (103 atoms): 505 to 885 s each on 16 vCPUs (AMD EPYC, Intel Xeon).", "melt and quench of the insulator on the channel with PET-MAD, 10 runs (281 atoms): 1,084 to 1,860 s each on 16 vCPUs (AMD EPYC).", "r²SCAN relaxation of the stack in the DFT code, 10 runs (377 atoms): 238 to 1,096 s each on 16 vCPUs (Intel Xeon)."]}